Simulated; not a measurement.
{"material": "amorphous SiO₂/largely crystalline HfO₂ with an oxide layer of 75% Yb and 25% Ta", "family": "dipole layers between amorphous silica and largely crystalline hafnia", "design": {"dopant": "Yb", "codopant": "Ta", "share": 25}, "added_cations_1e14_per_cm2": {"Ta": 1.81, "Yb": 5.44}, "method": "Learned potentials made this structure. NEP89 quenched the two films, and PET-MAD relaxed them, and then, with every mass set to 25 u, melted the middle of the stack at 5000 K, held it at 3200 K for 4.5 ps, cooled it to 1400 K in 9 ps and then to 100 K, and relaxed it. r²SCAN in VASP at 420 eV (PAW, Γ point, dipole correction) then relaxed it for up to 12 steps, towards 0.12 eV/Å. Atoms tagged 0 stayed where the potentials put them, and those tagged 2 moved as one body. A threshold shift is the vacuum step of a blank, which is the same stack with a layer of HfO₂, less this stack's. The learned potential is poor for open 4f shells, so it melted Lu in place of Yb, and only the DFT relaxation tells the two apart. There Yb is trivalent, with its 4f electrons held in the core, so their levels are left out of the gap. Our DFT code has no PAW file of Eu, Gd or Yb with 4f in the core, so VASP calculated these cells. The undoped ones are our DFT code's.", "check_against_measurements": "This method missed its check: for six elements, differences between mean shifts were 0.32 V off, where 0.25 was allowed and predicting no change gives 0.44. That supports a large change's direction, and not its size. The other quantities are unchecked. No measured shift was compared for Yb.", "limits": "There is no silicon channel, gate metal or fixed charge, and the layer was put at the interface by hand. The potentials have no explicit long-range electrostatics. PET-MAD's energies favour large dipoles more than r²SCAN's do, so it probably exaggerates differences between layers. The slab's free faces can set its gap. The melt's height is fixed by an assumed volume for each oxide, which the added thickness mostly repeats.", "note": "This is one small glass. Its step scatters from glass to glass by 0.6 to 1.2 V, depending on the layer, so only the mean of many is a prediction. A state's shares are of its weight inside VASP's PAW spheres, and another division would give other shares.", "zero_of_the_shifts": "The blank only adds HfO₂ to HfO₂, which should shift nothing, yet its vacuum step lies 0.26 ± 0.05 V from that of the stack with no layer, for an unknown cause. So the zero of these shifts is unsure by about that much, and those from the blank were mostly more negative than the measured ones.", "threshold_shift_of_all_cells_V": {"mean": 0.003, "standard_error": 0.075, "cells": 128, "mean_from_the_stack_with_no_layer": 0.268}, "r2SCAN": {"vacuum_step_hafnia_less_silica_eV": -3.185, "slab_gap_eV": 3.258, "highest_filled_state_shares": {"O": 0.85, "Si": 0.0, "Hf": 0.0, "Yb": 0.14, "Ta": 0.0}, "lowest_empty_state_shares": {"O": 0.15, "Si": 0.0, "Hf": 0.85, "Yb": 0.0, "Ta": 0.0}, "threshold_shift_V": 2.083, "largest_force_left_eV_per_angstrom": 0.21, "dopants": {"Ta": {"effective_coordination_number": 4.27, "oxygen_bond_angstrom": 1.901, "share_of_its_oxygens_on_Si": 0.22, "share_of_its_oxygens_on_Hf": 0.44}, "Yb": {"effective_coordination_number": 4.46, "oxygen_bond_angstrom": 2.164, "share_of_its_oxygens_on_Si": 0.62, "share_of_its_oxygens_on_Hf": 0.25}}, "Si_O_Si_bridges": 40, "oxygens_on_one_Si": 16, "O_O_bonds": 0}, "structure_from_the_learned_potentials": {"cell_angstrom": [10.5, 10.5, 29.0], "elements": "O Si O Si O O Si Si O Si O Si O O O O Si O O O O Si Si O O O Si O O O O O Si O O O O Si O O O O Si O O Si Si Si O O O Si O O Si O O O O O O Si Si O O O O O Si Si Si Si O O O O O Hf O Hf O Hf O O O O Hf O O O Hf O O O Hf Hf O O O O O Hf O O O Hf O O O O O Hf Hf Hf Hf Hf Hf O O Hf O O O O Hf Hf O Hf O O Hf O Hf O O O O Hf Hf Hf O O O O O Yb O O Yb O O O O O O Ta O O Ta O Yb O Yb Yb O Yb", "tags": "1100011110000011101010000110011010101000100101000000110010011111111111001212111211112212122112111112212212221221121221222122121222221111221212111111111111111111111111", "positions_angstrom": [[0.88, 8.241, 10.246], [0.939, 1.987, 13.312], [5.775, 4.204, 5.449], [0.482, 7.724, 6.092], [7.397, 4.171, 7.458], [2.697, 3.715, 9.857], [7.103, 3.525, 10.682], [2.843, 3.733, 14.968], [7.502, 4.487, 14.009], [7.151, 4.893, 6.012], [1.87, 5.605, 8.327], [2.647, 4.184, 8.338], [4.549, 8.046, 6.35], [10.038, 4.964, 7.323], [1.125, 6.125, 11.941], [6.942, 4.996, 10.076], [6.57, 6.484, 9.608], [0.224, 9.252, 5.548], [7.783, 7.52, 9.368], [6.677, 8.81, 7.463], [6.77, 2.447, 9.504], [1.114, 0.074, 6.0], [10.056, 5.0, 5.692], [2.691, 8.866, 8.253], [0.391, 0.531, 7.368], [7.5, 8.522, 18.506], [4.293, 6.787, 11.46], [0.072, 7.45, 7.667], [1.223, 1.496, 5.219], [10.169, 6.025, 9.848], [8.675, 3.323, 10.948], [8.544, 4.627, 5.188], [2.414, 8.559, 9.863], [0.797, 4.043, 5.212], [4.6, 0.211, 12.578], [3.434, 2.932, 5.503], [6.805, 9.956, 9.922], [5.918, 7.465, 6.981], [4.088, 4.281, 7.602], [10.306, 6.548, 5.21], [5.783, 7.005, 10.909], [8.363, 1.619, 7.553], [0.286, 5.98, 8.348], [3.278, 7.24, 10.304], [2.669, 10.062, 6.053], [3.104, 9.422, 15.155], [9.507, 0.617, 8.176], [7.537, 9.067, 8.808], [5.611, 6.534, 8.273], [2.092, 7.518, 6.04], [8.942, 9.605, 8.28], [4.738, 3.371, 6.406], [1.834, 3.365, 13.706], [9.822, 1.23, 9.683], [7.131, 2.637, 7.943], [1.788, 3.089, 7.465], [4.334, 7.82, 12.704], [5.706, 2.26, 7.176], [6.842, 6.506, 6.044], [9.55, 7.715, 12.157], [0.278, 2.518, 11.9], [9.435, 1.893, 11.125], [5.467, 8.019, 13.832], [4.055, 5.268, 12.018], [10.455, 8.286, 18.561], [6.165, 3.019, 11.899], [5.84, 4.827, 16.329], [8.558, 0.894, 12.044], [3.066, 10.289, 12.421], [0.105, 7.058, 11.112], [1.808, 2.898, 5.828], [3.081, 8.616, 6.688], [2.247, 7.904, 19.614], [2.08, 8.996, 23.808], [5.499, 2.726, 19.919], [5.58, 8.994, 23.804], [5.5, 7.936, 20.087], [0.494, 6.74, 19.703], [8.23, 0.913, 17.85], [3.831, 2.597, 23.37], [4.416, 7.692, 17.876], [3.918, 1.467, 19.665], [3.707, 10.367, 18.398], [3.757, 5.182, 18.091], [3.833, 4.066, 21.98], [7.332, 4.065, 21.988], [5.667, 4.139, 18.373], [2.089, 6.553, 23.753], [3.282, 5.263, 14.77], [0.33, 4.069, 21.992], [7.33, 2.592, 23.375], [0.148, 2.94, 18.183], [5.756, 0.186, 20.006], [9.08, 6.552, 23.76], [3.877, 6.672, 19.629], [0.243, 1.491, 19.662], [9.021, 9.844, 15.762], [7.361, 3.132, 18.277], [2.096, 5.408, 20.108], [2.084, 3.745, 23.8], [7.334, 1.34, 21.789], [5.502, 9.306, 18.471], [3.839, 6.594, 21.794], [0.323, 1.343, 21.794], [9.078, 2.852, 20.083], [5.583, 5.184, 22.276], [0.328, 9.315, 21.995], [7.333, 6.593, 21.798], [5.86, 6.533, 14.425], [3.829, 9.314, 21.988], [9.078, 3.744, 23.808], [9.083, 4.236, 18.506], [1.87, 4.098, 18.22], [3.832, 7.846, 23.381], [1.868, 9.444, 18.328], [0.33, 7.848, 23.388], [9.08, 5.185, 22.284], [1.918, 0.178, 20.144], [5.582, 1.301, 23.74], [7.33, 7.845, 23.384], [3.829, 1.34, 21.789], [9.099, 0.21, 20.13], [7.332, 9.312, 21.99], [5.582, 6.55, 23.754], [7.463, 1.626, 19.674], [0.329, 2.597, 23.378], [5.624, 5.422, 20.047], [5.581, 10.428, 22.271], [0.332, 6.595, 21.803], [9.078, 8.996, 23.812], [2.079, 10.432, 22.277], [5.578, 3.742, 23.801], [7.205, 6.865, 19.708], [0.343, 5.471, 18.158], [4.25, 2.905, 14.723], [9.088, 5.783, 20.087], [2.079, 1.305, 23.745], [9.079, 10.432, 22.278], [9.088, 9.628, 17.717], [2.083, 5.185, 22.278], [2.077, 1.039, 12.711], [9.076, 1.302, 23.751], [2.294, 2.642, 19.521], [7.393, 5.652, 18.126], [4.503, 8.488, 15.133], [4.371, 6.412, 16.118], [6.739, 8.939, 13.45], [2.167, 3.468, 16.381], [8.773, 8.478, 13.944], [8.86, 4.028, 16.379], [2.844, 9.754, 10.889], [0.38, 0.253, 17.997], [5.891, 10.402, 16.831], [4.649, 2.409, 17.577], [8.515, 6.908, 15.327], [5.122, 1.417, 16.017], [2.489, 9.327, 13.671], [10.427, 1.623, 14.466], [7.654, 5.287, 15.614], [3.585, 0.439, 15.444], [6.496, 0.428, 11.696], [2.21, 8.877, 16.387], [2.035, 4.373, 11.658], [8.769, 1.689, 15.786], [6.727, 1.87, 15.184], [5.438, 4.287, 13.474]]}, "structure_after_r2SCAN": {"cell_angstrom": [10.5, 10.5, 29.0], "elements": "O Si O Si O O Si Si O Si O Si O O O O Si O O O O Si Si O O O Si O O O O O Si O O O O Si O O O O Si O O Si Si Si O O O Si O O Si O O O O O O Si Si O O O O O Si Si Si Si O O O O O Hf O Hf O Hf O O O O Hf O O O Hf O O O Hf Hf O O O O O Hf O O O Hf O O O O O Hf Hf Hf Hf Hf Hf O O Hf O O O O Hf Hf O Hf O O Hf O Hf O O O O Hf Hf Hf O O O O O Yb O O Yb O O O O O O Ta O O Ta O Yb O Yb Yb O Yb", "tags": "1100011110000011101010000110011010101000100101000000110010011111111111001212111211112212122112111112212212221221121221222122121222221111221212111111111111111111111111", "positions_angstrom": [[0.943, 8.312, 10.226], [1.213, 2.106, 13.149], [5.775, 4.204, 5.449], [0.482, 7.724, 6.092], [7.397, 4.171, 7.458], [2.751, 3.711, 9.849], [7.242, 3.548, 10.636], [3.155, 3.845, 14.746], [7.836, 4.748, 13.696], [7.151, 4.893, 6.012], [1.87, 5.605, 8.327], [2.647, 4.184, 8.338], [4.549, 8.046, 6.35], [10.038, 4.964, 7.323], [1.191, 6.287, 11.975], [7.045, 5.009, 10.046], [6.643, 6.479, 9.551], [0.224, 9.252, 5.548], [7.846, 7.513, 9.306], [6.677, 8.81, 7.463], [6.818, 2.438, 9.518], [1.114, 0.074, 6.0], [10.056, 5.0, 5.692], [2.691, 8.866, 8.253], [0.391, 0.531, 7.368], [7.961, 8.732, 18.207], [4.393, 6.858, 11.366], [0.072, 7.45, 7.667], [1.223, 1.496, 5.219], [10.234, 6.039, 9.874], [8.81, 3.319, 10.863], [8.544, 4.627, 5.188], [2.474, 8.584, 9.83], [0.797, 4.043, 5.212], [4.777, 0.253, 12.514], [3.434, 2.932, 5.503], [6.849, 9.965, 9.935], [5.918, 7.465, 6.981], [4.088, 4.281, 7.602], [10.306, 6.548, 5.21], [5.898, 7.036, 10.861], [8.363, 1.619, 7.553], [0.286, 5.98, 8.348], [3.325, 7.243, 10.245], [2.669, 10.062, 6.053], [3.356, 9.583, 14.968], [9.507, 0.617, 8.176], [7.537, 9.067, 8.808], [5.611, 6.534, 8.273], [2.092, 7.518, 6.04], [8.942, 9.605, 8.28], [4.738, 3.371, 6.406], [2.082, 3.494, 13.545], [9.886, 1.208, 9.672], [7.131, 2.637, 7.943], [1.788, 3.089, 7.465], [4.437, 7.973, 12.537], [5.706, 2.26, 7.176], [6.842, 6.506, 6.044], [9.57, 7.842, 12.012], [0.435, 2.608, 11.805], [9.593, 1.915, 11.098], [5.664, 8.23, 13.554], [4.19, 5.347, 11.931], [10.888, 8.526, 18.331], [6.358, 3.075, 11.902], [6.227, 4.999, 15.974], [8.773, 0.922, 12.097], [3.242, 10.379, 12.276], [0.166, 7.135, 11.072], [1.808, 2.898, 5.828], [3.081, 8.616, 6.688], [2.718, 8.069, 19.265], [2.564, 9.213, 23.435], [5.965, 2.938, 19.572], [6.064, 9.211, 23.431], [5.969, 8.129, 19.766], [0.959, 6.935, 19.344], [8.595, 1.102, 17.555], [4.315, 2.813, 22.998], [4.934, 7.852, 17.57], [4.395, 1.668, 19.299], [4.161, 10.514, 18.13], [4.205, 5.36, 17.775], [4.317, 4.283, 21.607], [7.816, 4.282, 21.616], [6.113, 4.329, 18.01], [2.573, 6.77, 23.38], [3.582, 5.381, 14.598], [0.814, 4.286, 21.619], [7.813, 2.809, 23.002], [0.602, 3.18, 17.901], [6.226, 0.401, 19.66], [9.563, 6.769, 23.387], [4.359, 6.869, 19.287], [0.7, 1.723, 19.32], [9.349, 10.084, 15.534], [7.816, 3.357, 17.924], [2.562, 5.601, 19.776], [2.568, 3.962, 23.427], [7.818, 1.556, 21.416], [5.965, 9.498, 18.141], [4.322, 6.811, 21.421], [0.806, 1.56, 21.421], [9.514, 3.069, 19.728], [6.067, 5.4, 21.904], [0.812, 9.531, 21.622], [7.817, 6.809, 21.425], [6.115, 6.756, 14.129], [4.312, 9.531, 21.615], [9.562, 3.96, 23.435], [9.542, 4.455, 18.138], [2.328, 4.296, 17.94], [4.315, 8.062, 23.008], [2.285, 9.657, 18.088], [0.814, 8.065, 23.015], [9.564, 5.401, 21.911], [2.375, 0.395, 19.82], [6.065, 1.517, 23.367], [7.814, 8.061, 23.012], [4.313, 1.556, 21.416], [9.57, 0.431, 19.786], [7.816, 9.528, 21.617], [6.065, 6.767, 23.381], [7.903, 1.867, 19.329], [0.812, 2.813, 23.005], [6.103, 5.616, 19.685], [6.065, 10.645, 21.898], [0.816, 6.812, 21.43], [9.562, 9.212, 23.439], [2.562, 10.648, 21.904], [6.061, 3.959, 23.428], [7.664, 7.06, 19.338], [0.822, 5.688, 17.808], [4.549, 3.028, 14.453], [9.548, 5.982, 19.724], [2.562, 1.521, 23.372], [9.562, 10.649, 21.905], [9.529, 9.858, 17.463], [2.567, 5.402, 21.905], [2.339, 1.197, 12.496], [9.56, 1.518, 23.378], [2.764, 2.827, 19.204], [7.831, 5.866, 17.745], [4.763, 8.686, 14.895], [4.701, 6.599, 15.83], [6.905, 9.189, 13.182], [2.573, 3.518, 16.18], [8.959, 8.825, 13.687], [9.288, 4.256, 16.045], [2.99, 9.792, 10.793], [0.813, 0.478, 17.697], [6.263, 10.544, 16.474], [5.092, 2.562, 17.284], [8.788, 7.212, 15.07], [5.431, 1.561, 15.689], [2.616, 9.481, 13.547], [10.779, 1.721, 14.351], [8.052, 5.527, 15.306], [3.813, 0.602, 15.285], [6.649, 0.589, 11.637], [2.545, 8.968, 16.217], [2.148, 4.56, 11.571], [9.036, 1.847, 15.482], [7.022, 2.025, 14.827], [5.721, 4.506, 13.327]]}, "run_times": ["melt and quench of 2 cells with the learned potential PET-MAD, 64 runs (166 atoms): 2,061 to 5,567 s each on 4 vCPUs (AMD EPYC, Intel Xeon).", "r²SCAN relaxation in VASP, 128 runs (166 atoms): 935 to 7,889 s each on 16 vCPUs (AMD EPYC, Intel Xeon).", "HSE06 single point in VASP, 4 runs (166 atoms): 1,552 to 1,945 s each on 16 vCPUs (AMD EPYC)."]}